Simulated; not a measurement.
{"formula": "Cs2NaAu3F12", "space_group": "R-3", "property": "band gap", "method": {"name": "HSE06, without phonons or spin–orbit coupling, but for the values that name the coupling", "program": "dft", "known_error": "In our one test on a compound with trivalent Cu, Ag or Au, the mixed-valent AgO, HSE06's gap was a few tenths of an eV narrower than the measured one, though it often overstates other metals' gaps between d levels."}, "notes": ["If this gap lies between the filled and the empty d levels of Au, excitations within that shell can absorb light far below it.", "The change that spin–orbit coupling makes to the gap is from HSE06 made self-consistent with it.", "Coordinates of k are in the reciprocal axes of the conventional cell."], "structure": {"cell": {"a": 8.002, "c": 17.525}, "sites": [["Cs", "6c", 0, 0, 0.3705], ["Na", "3a", 0, 0, 0], ["Au", "9d", 0.5, 0, 0.5], ["F", "18f", -0.0041, 0.2234, 0.9201], ["F", "18f", 0.0527, 0.7887, 0.2343]], "relaxed_in": "r²SCAN", "starting_structure": "a guess, made by putting other elements into another crystal's structure, and relaxing or resizing it with learned potentials"}, "values": {"band_gap_eV": 4.74, "gap_type": "indirect", "valence_top_at": "Γ", "conduction_bottom_at": "zone-boundary point k = (0, 0.5, 1)", "least_direct_gap_eV": 4.78, "least_direct_gap_at": "zone-boundary point k = (0.5, 0, 0.5)", "band_gap_with_spin_orbit_eV": 4.63, "least_direct_gap_with_spin_orbit_eV": 4.67}, "ground_state": {"method": "r²SCAN", "program": "dft", "energy_above_hull_meV_per_atom": 0, "band_gap_eV": 3.07, "band_gap_with_spin_orbit_eV": 2.94, "magnetic_order": "none"}, "notes_on_the_results": {"notes": ["In hindsight, the test on AgO probably shows no error of HSE06's."]}, "run_times": {"this_property": ["HSE06 single point with band energies, 2 runs (18 atoms): 14 s (16 k-points, bands at 1 k-point) and 28 s (3×3×3 k-mesh, bands at 5 k-points) on 16 vCPUs (AMD EPYC).", "HSE06+SOC single point with band energies (18 atoms, 16 k-points, bands at 1 k-point): 48 s on 32 vCPUs (AMD EPYC).", "Together these used 37 vCPU-minutes."]}}